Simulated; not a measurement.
{"formula": "NbNi3", "space_group": "Pmmn", "property": "relaxed structure and ground state", "method": {"name": "PBE+D3", "program": "dft", "in_general": "The crystal is relaxed with density functional theory in a plane-wave PAW code, using PBE+D3, with spin. That is PBE, a GGA functional, with the D3(BJ) correction for dispersion forces. DFT starts from a learned potential's guess (PET-MAD or PET-OMat) where that lies near the starting structure, and from the starting structure too where the guess goes far. A few collinear magnetic orders are tried wherever a moment survives, and the relaxation keeps the starting symmetry unless such an order lowers it. All this is at 0 K, for perfectly ordered crystals, without zero-point energy, spin–orbit coupling or a Hubbard U."}, "structure": {"origin_choice": 2, "cell": {"a": 4.205, "b": 5.06, "c": 4.504}, "sites": [["Nb", "2a", 0.25, 0.25, 0.1517], ["Ni", "2b", 0.25, 0.75, 0.1823], ["Ni", "4e", 0.25, 0.0007, 0.659]], "relaxed_in": "PBE+D3", "starting_structure": "a measured one from the Crystallography Open Database", "before_relaxation": {"space_group": "Pmmn", "origin_choice": 2, "cell": {"a": 4.25, "b": 5.11, "c": 4.54}, "sites": [["Nb", "2a", 0.25, 0.25, 0.167], ["Ni", "2b", 0.25, 0.75, 0.167], ["Ni", "4e", 0.25, 0, 0.667]]}}, "values": {"volume_Å3_per_atom": 11.98, "density_g_per_cm3": 9.32, "formation_energy_eV_per_atom": -0.327, "band_gap_eV": 0.0, "magnetic_order": "none"}, "measured": ["Measured at an unlisted temperature: a = 4.250 Å, b = 5.110 Å and c = 4.540 Å (Zhurnal Neorganicheskoi Khimii 3, 1626, 1958; COD 1522733). The relaxed volume is 2.8% smaller. In the measured cell, the relaxed fractional coordinates put every atom within 0.07 Å of its measured place."], "notes_on_the_results": {"notes": ["Relaxed NbNi₃: space group Pmmn, 8 atoms in the primitive cell, 11.98 Å³ per atom, 9.32 g/cm³", "Neighbours: Nb has 12 Ni at 2.53 to 2.61 Å [anticuboctahedron]. Ni1 has 8 Ni (2 at 2.49, 4 at 2.55 and 2 at 2.68 Å) and 4 Nb (2 at 2.53 and 2 at 2.59 Å) [anticuboctahedron]. Ni2 has 8 Ni at 2.49 to 2.68 Å and 4 Nb (1 at 2.55, 2 at 2.60 and 1 at 2.61 Å) [anticuboctahedron]. The shortest Nb–Nb distance is 3.56 Å.", "Formation energy: −0.327 eV per atom, from bcc Nb (space group Im-3m) and ferromagnetic fcc Ni (space group Fm-3m).", "Magnetism: no moments. No lower state came from starting with parallel spins.", "Band gap (PBE+D3): none, so it is a metal. The density of states at the Fermi level, averaged over about 0.1 eV, is 0.67 per eV per atom."]}, "run_times": {"this_calculation": ["PBE+D3 single point, 5 runs (8 atoms): from 4 s (336 k-points, light settings) to 13 s (336 k-points, spin-polarised, light settings) on 4 vCPUs, summing to 44 s.", "PBE+D3 relaxation (8 atoms, 420 k-points, 6 steps): 26 s on 4 vCPUs (Intel Xeon).", "PBE+D3 single point with band energies (8 atoms, 490 k-points, bands at 360 k-points): 39 s on 4 vCPUs (Intel Xeon).", "s-dftd3, D3 dispersion energies at several volumes (8 atoms): 1 s on 4 vCPUs (Intel Xeon).", "Together these used 7.3 vCPU-minutes."]}}